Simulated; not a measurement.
{"formula": "Ti3PdN", "space_group": "Imma", "property": "plasma frequency and Fermi velocity", "method": {"name": "r²SCAN", "program": "The DFT code and BoltzTraP2 26.3.1", "known_error": "In our tests on 28 metals, its plasma frequencies missed the measured ones by 13% in the median and were mostly too high, most of all in the magnets Fe and FeSn, at 1.7 and 2.6 times the measured."}, "notes": ["BoltzTraP2 interpolated the bands from 621 irreducible k-points. The sums over the Fermi surface are at 300 K, without spin–orbit coupling. The plasma frequency is Drude's, unscreened. All electrons are taken to have one mean free path λ, which isn't calculated. Correlations that make electrons heavier are left out."], "values": {"plasma_frequency_eV": 2.39, "rms_fermi_velocity_1e5_m_per_s": 2.33, "resistivity_times_mean_free_path_1e-16_ohm_m2": 21.7, "lowest_plasma_frequency_eV": 1.92, "highest_plasma_frequency_eV": 2.81, "resistivity_times_mean_free_path_along_best_axis_1e-16_ohm_m2": 16.1, "resistivity_times_mean_free_path_along_worst_axis_1e-16_ohm_m2": 30.6}, "structure": {"cell": {"a": 5.808, "b": 8.149, "c": 5.778}, "sites": [["Ti", "4e", 0, 0.25, 0.0584], ["Ti", "8g", 0.25, 0.5312, 0.25], ["Pd", "4e", 0, 0.25, 0.5025], ["N", "4a", 0, 0, 0]], "relaxed_in": "r²SCAN", "starting_structure": "a calculated one from the Alexandria database"}, "ground_state": {"method": "r²SCAN", "program": "dft", "energy_above_hull_meV_per_atom": 0, "magnetic_order": "none"}, "notes_on_the_results": {"notes": ["The plasma frequency is 2.81 eV along c, 2.36 along a and 1.92 along b, with a root mean square of 2.39. On their own k-mesh, these sums have 0.55 states per eV and atom at the Fermi level.", "The resistivity times λ is 16.1 × 10⁻¹⁶ Ω m² along c, 23.0 along a and 30.6 along b, with a harmonic mean of 21.7."]}, "run_times": {"this_property": ["r²SCAN single point with band energies (10 atoms, 7×7×7 k-mesh, bands at 95 k-points): 20 s on 4 vCPUs (AMD EPYC).", "r²SCAN single point with band energies, 4 runs (10 atoms, 7×7×7 k-mesh): from 12 s (bands at 244 k-points) to 20 s (bands at 621 k-points) on 16 vCPUs (AMD EPYC), summing to 58 s.", "BoltzTraP2, band interpolation and Boltzmann transport, 3 runs (10 atoms, 7 bands): from 5 s (95 irreducible k-points) to 6 s (621 irreducible k-points) on 4 vCPUs (AMD EPYC), summing to 16 s.", "Together these used 18 vCPU-minutes."]}}